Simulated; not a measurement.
{"formula": "NpB12", "space_group": "Fm-3m", "property": "magnetic ground state among collinear orders", "method": {"name": "r²SCAN", "program": "dft", "known_error": "On compounds of Ce, Yb and the actinides in our tests, it told rightly whether a magnet has a net moment or is an antiferromagnet in 29 of 41, and gave moments to 30 of 43 that have no magnetic order."}, "notes": ["The moments are spins alone, and a site's is that within a sphere whose radius is about 0.4 of its atom's shortest bond.", "The values with spin–orbit coupling rest on a further run, with no atom moved and the spins started along c. All the others leave it out.", "The polarisation is averaged over about 0.1 eV.", "A partly filled 5f shell has several states in r²SCAN, and a calculation can end in one that is up to 0.1 eV per atom above the lowest, with another gap and another ranking of the magnetic orders. In our tests, r²SCAN's volumes for metals with moments on uranium, plutonium or americium ran from 6% too small to 15% too large.", "The moments on neptunium are the spins alone, without the orbital moment, which opposes the spin and is usually as large or larger. The real moments on neptunium, and their order, may be quite different, and in many such metals they vanish.", "The fillings of the 5f orbitals in these states weren't compared, so some of the difference between them may not be a coupling of the spins.", "DFT can miss strong correlation in the 5f bands of neptunium, so the real states at the Fermi level may be quite different.", "r²SCAN can give a metal moments that are too large, or that the real one lacks, and can choose the wrong order."], "caution": "Some of these results are doubtful; see the notes after them.", "structure": {"cell": {"a": 7.484}, "sites": [["Np", "4a", 0, 0, 0], ["B", "48i", 0.5, 0.1691, 0.1691]], "relaxed_in": "r²SCAN", "starting_structure": "a calculated one from the Materials Project"}, "values": {"magnetic_order": "ferromagnetic", "kind_of_order_is_decided_in_this_method": true, "net_moment_μB_per_formula_unit": 3.65, "magnetisation_T": 0.41, "site_moments_μB": {"Np": 3.1}, "with_spin_orbit": {"sizes_of_spin_moments_μB": {"Np": 2.86}, "net_spin_moment_μB_per_formula_unit": 3.4}, "without_it_on_the_same_k_points": {"sizes_of_spin_moments_μB": {"Np": 3.09}, "net_spin_moment_μB_per_formula_unit": 3.61}, "list_of_orders_from_another_structure_or_filling": [{"order": "parallel spins", "energy_meV_per_magnetic_atom": 0}, {"order": "spins opposed in 1/4 of the Np–Np pairs at 5.30 Å and half at 7.49 Å", "energy_meV_per_magnetic_atom": 17.7}, {"order": "spins opposed in half of the Np–Np pairs at 5.30 Å and all at 7.49 Å", "energy_meV_per_magnetic_atom": 71}, {"order": "spins opposed in 2/3 of the Np–Np pairs at 5.30 Å and 1/3 at 7.49 Å", "energy_meV_per_magnetic_atom": 151}]}, "ground_state": {"method": "r²SCAN", "program": "dft", "energy_above_hull_meV_per_atom": 0}, "notes_on_the_results": {"notes": ["By their coarse meshes of k-points, the list's energies can be several meV off.", "The runs in the list of orders had another structure, spin state or filling of the orbitals than the ground state, so their energies don't measure the coupling of its spins.", "This is the lowest state found from five collinear starts. The list's distances and energies, per Np, are from rougher runs with fewer k-points, on the structure to which parallel spins first relaxed. With the two compared states relaxed and with the full k-points, the best other state lies 23 meV per Np higher. The list leaves out further states, from +194 up.", "Parallel spins gain 42 meV per Np by a distortion that changes the crystal's symmetry, to which an opposed order led, and the comparison allows for that. Much of that gain may come from another filling of the f orbitals, and not from the atoms' moves."]}}